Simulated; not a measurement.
{"property": "core-level binding energies and their shifts (XPS)", "surface": "bare α-Al₂O₃(0001)", "species": "thiophene (thiophene), adsorbed whole. 1 of its C is bonded to 1 Al of the surface.", "structure_from": "r²SCAN+rVV10 in our DFT code relaxed it, after a search with a learned potential. It's the lowest structure found in which the adsorbate stays whole, and its reactions, which may lead lower, weren't searched for. In that functional it lies at -1.07 eV from the clean slab and the free adsorbate.", "series": ["Core levels after adsorption of aromatic rings on bare α-Al₂O₃(0001), changing the ring", "Core levels after adsorption of thiophene on bare oxides, changing the oxide", "Core levels after adsorption of thiophene on α-Al₂O₃(0001), changing how the surface is ended"], "slab": "The slab was cut from the bulk crystal, with 4 Al–O₃–Al layers, of which the lowest is held. Its back is bare and relaxed. Here its cell has 56 Al, 84 O, 4 C, S and 4 H in all, on 1.37 nm², which makes 0.73 of the added species per nm².", "definition": "A binding energy is the energy that takes one electron out of that atom's core shell, with the other electrons relaxed and the nuclei held, as in the main line of an X-ray photoelectron spectrum (XPS). It counts from the clean face's vacuum level, with the substrate's own lines held where they are on the clean face, as spectra are aligned in practice. A measured spectrum counts from the sample's Fermi level, and so lies several eV lower, so it's the distances between the lines here, the substrate's included, that compare with one. A shift is this line less the other, so that a positive one is a higher binding energy. Its initial-state part is the change in the depth of the shell's Kohn–Sham level without a hole, and its final-state part is the rest, which is negative where the hole is better screened. Satellites, multiplets and vibrations are left out.", "method": "Plane-wave PAW DFT in VASP 6.6.1, in r²SCAN, HSE06 and PBEsol, all on that one structure, with a cutoff of 450 eV, real-space projectors, Gaussian smearing of 0.05 eV, the Γ point, and the Coulomb kernel cut off across the vacuum. The PAW files are Al_GW, O, C, S_GW and H. Each energy is the difference of two self-consistent total energies, with and without the hole (ΔSCF). The hole is spherical and has no spin, and the rest of the core is frozen. The runs have no spin. The electron leaves the slab. Our own classical correction turns the thin slab, with a hole in every cell, into a thick solid with one hole. It treats the hole as a charge in a layered dielectric (after Komsa and Pasquarello, Phys. Rev. Lett. 110, 095505, 2013), whose permittivity is the slab's own answer to a field in r²SCAN. With a hole the bands' fillings are held, with few or no empty bands, so VASP's warnings of too few bands and of their order are expected. The energy is minimised until a step gains under 3 meV, or for at most 16 steps (twice, if those still gain over 30), in PBEsol from the ground state's orbitals, and then in each other functional from the last one's. That aims at the state which grows out of the ground state, though where the hole pulls an empty level down, electrons can drift into it. Charges are Bader's, from critic2, and count the hole's own. They're only a rough guide to a shift, since a hole makes its atom's basin swell, and the border between two atoms of one element moves easily. So a species' gain of Bader electrons overstates what the hole draws from the slab, most of all where its atom is bonded to the surface. A bond here is a distance within about 0.4 Å of the sum of two covalent radii.", "scale": "The calculation gives only differences, so each functional is made to match one measured line of each element, which no shift depends on: C 1s at 290.84 eV in CH4 gas (as given by Wang and Chong, 2025); S 2p3/2 at 170.2 eV in H2S gas (as given by Jolly, 1980); Al 2p3/2 at 72.7 eV from the Fermi level in aluminium (as given by Preobrajenski et al., 2021), with HSE06 made to match r²SCAN on AlCl3 gas instead; O 1s at 539.9 eV in H2O gas (as given by Ozaki et al., 2016). ", "known_errors": "Our lab check was on OH, water and small molecules on oxides, half of them on TiO₂. r²SCAN missed 14 measured shifts between two lines of one element in one sample by 0.30 eV on average, or 11% of their mean size (HSE06 by 0.31 eV and PBEsol by 0.29 eV), and by 1.1 at most, and had the right sign in 14 of the 14 of 0.2 eV or more. It missed 4 distances between lines of unlike elements by 0.34 eV on average, or 0.16% (HSE06 by 0.26 eV and PBEsol by 0.53 eV), and by 0.5 at most. That met our own marks. It had no case like this one, with such a species on this sort of substrate, so these values' errors may be larger. The scale of Al is set in a metallic crystal, and carries over to other materials less well. On such scales r²SCAN's binding energies of gases were off from measurements by -0.1 to +0.1 eV for Sn, -1.2 to -0.3 eV for Ti, -1.1 to -0.3 eV for Cr, +0.3 to +0.4 eV for Fe and +0.2 to +0.9 eV for Co (at most 0.3%), and no other element was tested. A distance between such a line and another element's has that error too, and shifts between like compounds should be surer. On the molecules by which we chose the PAW files, r²SCAN's shifts differed on average from those of all-electron PySCF, whose whole core relaxes, by 0.05 eV for C (1%; 10 molecules; 0.03 eV in the final-state part alone), 0.29 eV for S (6%; 6 molecules; 0.05 eV in the final-state part alone), 0.15 eV for Al (6%; 6 molecules; 0.09 eV in the final-state part alone) and 0.03 eV for O (2%; 8 molecules; 0.05 eV in the final-state part alone). In tests on a few insulators and semiconductors, a line moved by 0.03 eV on average and 0.16 at most with the holes twice as far apart, at the same coverage (21 holes, in PBEsol); by 0.03 eV on average and 0.10 at most with a thicker slab (9 holes, in PBEsol); by 0.01 eV on average and 0.08 at most with a finer k-mesh (15 holes, in PBEsol); by 0.03 eV on average and 0.13 at most with a cutoff of 600 eV and exact projectors (9 holes, in r²SCAN). Between our thin slabs of one compound, the distance of the substrate's own lines from each other varies by up to about 0.4 eV (0.7 in SrTiO₃). No shift of a surface species from a free molecule was checked against measurements, and such a one also has the error of the face's vacuum level. The lines are for this coverage, and include the field of the species in the other cells. In three PBEsol tests outside metals, a quarter of the coverage moved a line by 0.14 to 0.37 eV, or 14 to 27% of the species' change to the vacuum level. A line also depends on its structure: bonds 0.02 Å shorter moved one molecule's Hf 4f by 0.22 eV.", "substrate": {"about": "Its own lines are of a hole on one atom near the clean slab's middle, which is only 3 Å under its outermost atoms, moved by their initial-state shifts to the mean of that element's atoms there.", "binding_energy_eV": {"Al 2p3/2": {"r²SCAN": 78.69, "HSE06": 78.57, "PBEsol": 78.47}, "O 1s": {"r²SCAN": 535.34, "HSE06": 535.24, "PBEsol": 535.46}}, "electronic_permittivity_in_the_slab's_middle_in_r²SCAN": 3.2, "change_of_the_vacuum_level_from_the_clean_face's_in_r²SCAN_eV": -0.43}, "lines": [{"line": "C 1s", "atom": "C1", "which_is": "C in thiophene, bonded to H and 2 C, and to Al of the surface", "atoms_like_it_with_itself": 1, "bond_lengths_ang": {"H": [1.09], "C": [1.39, 1.43], "surface Al": [2.26]}, "height_over_the_clean_face's_outermost_heavy_atom_ang": 2.5, "binding_energy_eV": {"r²SCAN": 290.73, "HSE06": 290.78, "PBEsol": 290.76}, "shifts": [{"from": "free thiophene's C bonded to H and 2 C", "eV": {"r²SCAN": 0.28, "HSE06": 0.29, "PBEsol": 0.24}, "initial-state_part_in_r²SCAN_eV": 1.2, "final-state_part_in_r²SCAN_eV": -0.92}], "in_r²SCAN": {"bader_charge_without_and_with_the_hole_e": [-0.2, -1.36], "species'_gain_of_bader_electrons_with_the_hole": 0.11, "correction_for_the_hole's_images_already_included_eV": 2.56}}, {"line": "S 2p3/2", "atom": "S2", "which_is": "S in thiophene, bonded to 2 C", "atoms_like_it_with_itself": 1, "bond_lengths_ang": {"C": [1.7, 1.71]}, "height_over_the_clean_face's_outermost_heavy_atom_ang": 3.0, "binding_energy_eV": {"r²SCAN": 169.96, "HSE06": 170.0, "PBEsol": 169.95}, "shifts": [{"from": "free thiophene's S bonded to 2 C", "eV": {"r²SCAN": 0.12, "HSE06": 0.14, "PBEsol": 0.06}, "initial-state_part_in_r²SCAN_eV": 1.07, "final-state_part_in_r²SCAN_eV": -0.95}], "in_r²SCAN": {"bader_charge_without_and_with_the_hole_e": [0.36, 0.09], "species'_gain_of_bader_electrons_with_the_hole": 0.12, "correction_for_the_hole's_images_already_included_eV": 2.59}}, {"line": "C 1s", "atom": "C3", "which_is": "C in thiophene, bonded to H, C and S", "atoms_like_it_with_itself": 1, "bond_lengths_ang": {"H": [1.08], "C": [1.36], "S": [1.71]}, "height_over_the_clean_face's_outermost_heavy_atom_ang": 3.1, "binding_energy_eV": {"r²SCAN": 290.77, "HSE06": 290.84, "PBEsol": 290.81}, "shifts": [{"from": "free thiophene's C bonded to H, C and S", "eV": {"r²SCAN": 0.05, "HSE06": 0.06, "PBEsol": -0.01}, "initial-state_part_in_r²SCAN_eV": 0.97, "final-state_part_in_r²SCAN_eV": -0.92}], "in_r²SCAN": {"bader_charge_without_and_with_the_hole_e": [-0.28, -1.25], "species'_gain_of_bader_electrons_with_the_hole": 0.12, "correction_for_the_hole's_images_already_included_eV": 2.59}}, {"line": "C 1s", "atom": "C4", "which_is": "C in thiophene, bonded to H, C and S", "atoms_like_it_with_itself": 1, "bond_lengths_ang": {"H": [1.08], "C": [1.39], "S": [1.7]}, "height_over_the_clean_face's_outermost_heavy_atom_ang": 2.6, "binding_energy_eV": {"r²SCAN": 290.97, "HSE06": 291.09, "PBEsol": 290.99}, "shifts": [{"from": "free thiophene's C bonded to H, C and S", "eV": {"r²SCAN": 0.25, "HSE06": 0.31, "PBEsol": 0.17}, "initial-state_part_in_r²SCAN_eV": 1.33, "final-state_part_in_r²SCAN_eV": -1.08}], "in_r²SCAN": {"bader_charge_without_and_with_the_hole_e": [-0.36, -1.29], "species'_gain_of_bader_electrons_with_the_hole": 0.15, "correction_for_the_hole's_images_already_included_eV": 2.56}}, {"line": "C 1s", "atom": "C5", "which_is": "C in thiophene, bonded to H and 2 C", "atoms_like_it_with_itself": 1, "bond_lengths_ang": {"H": [1.08], "C": [1.36, 1.43]}, "height_over_the_clean_face's_outermost_heavy_atom_ang": 2.8, "binding_energy_eV": {"r²SCAN": 290.56, "HSE06": 290.6, "PBEsol": 290.58}, "shifts": [{"from": "free thiophene's C bonded to H and 2 C", "eV": {"r²SCAN": 0.11, "HSE06": 0.11, "PBEsol": 0.06}, "initial-state_part_in_r²SCAN_eV": 1.06, "final-state_part_in_r²SCAN_eV": -0.95}], "in_r²SCAN": {"bader_charge_without_and_with_the_hole_e": [0.05, -1.21], "species'_gain_of_bader_electrons_with_the_hole": 0.1, "correction_for_the_hole's_images_already_included_eV": 2.59}}, {"line": "Al 2p3/2", "atom": "Al6", "which_is": "surface Al bonded to 3 O, and to C of the species", "atoms_like_it_with_itself": 1, "bond_lengths_ang": {"O": [1.71, 1.71, 1.71], "species C": [2.26]}, "height_over_the_clean_face's_outermost_heavy_atom_ang": 0.3, "binding_energy_eV": {"r²SCAN": 78.51, "HSE06": 78.45, "PBEsol": 78.4}, "shifts": [{"from": "the substrate's own line", "eV": {"r²SCAN": -0.18, "HSE06": -0.13, "PBEsol": -0.07}, "initial-state_part_in_r²SCAN_eV": -0.36, "final-state_part_in_r²SCAN_eV": 0.18}], "in_r²SCAN": {"bader_charge_without_and_with_the_hole_e": [2.45, 2.83], "correction_for_the_hole's_images_already_included_eV": 2.29}}], "agreement_of_the_functionals": {"shifts_whose_sign_they_agree_on": 2, "shifts_whose_sign_they_disagree_on": 0, "other_shifts_within_0.1_eV_of_zero_in_one_or_more": 4, "their_mean_span": "0.08 eV, or 51% of the shifts' mean size"}, "clean_face's_top_atoms'_binding_energies_in_r²SCAN_eV": ["Al bonded to 3 O, 0.0 Å deep: 79.04", "Al bonded to 6 O, 1.0 Å deep: 78.19", "Al bonded to 6 O, 1.3 Å deep: 78.65"], "structure": {"about": "In Å, with z along the outward normal. The atoms with lines are numbered, and the rest of the species and the slab's nearest atoms follow.", "cell_ang": [[12.576, 0.0, 0.0], [-6.288, 10.891, 0.0], [0.0, 0.0, 21.0]], "atoms": ["C1 0.00 0.00 0.00", "S2 -1.19 2.21 0.47", "C3 0.52 2.19 0.54", "C4 -1.27 0.56 0.08", "C5 1.03 0.96 0.26", "Al6 -0.12 0.22 -2.24", "H 0.17 -1.06 -0.15", "H 2.08 0.73 0.20", "H 1.06 3.11 0.72", "H -2.22 0.08 -0.11", "O 1.43 -0.37 -2.69", "O -0.38 1.84 -2.70", "O -1.39 -0.84 -2.69", "O -3.03 1.18 -2.66", "Al -1.90 2.27 -3.54", "Al 2.56 0.73 -3.54", "Al -1.00 -2.36 -3.54", "O 0.50 -2.79 -2.65", "O -1.64 0.84 -4.84", "O 0.10 -1.42 -4.84", "O 1.20 1.22 -4.84", "O 2.18 2.25 -2.67", "Al 0.78 2.78 -3.82", "Al -2.79 -0.30 -3.82", "Al 1.67 -1.85 -3.81", "O -3.98 -1.24 -2.66", "Al -0.11 0.21 -5.68", "O 4.09 0.32 -2.67"]}, "run_times": ["the ground state of a slab in VASP, in PBEsol and then r²SCAN and then HSE06, with its answer to a field (149 atoms): 2,171 s on 16 vCPUs (AMD EPYC).", "a core hole of a slab in VASP, in PBEsol and then r²SCAN and then HSE06, 6 runs (149 atoms): 947 to 1,553 s each on 16 vCPUs (AMD EPYC, Intel Xeon)."]}